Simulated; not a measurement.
{"formula": "LaCu2Sn2", "space_group": "P4/nmm", "property": "relaxed structure and formation energy", "method": {"name": "r²SCAN", "program": "dft", "known_error": "On alloys and other crystals with few anions or none in our tests, it missed measured formation enthalpies by 0.05 eV per atom and volumes by 1.5% on average."}, "notes": ["A learned potential took the relaxation's first steps, and DFT finished it. No distortion of lower symmetry was looked for, except any that an order of spins or orbitals brings, so the crystal may be unstable against one.", "The values with spin–orbit coupling rest on a further run, with no atom moved. All the others leave it out.", "The hull is built from a list of measured and predicted phases of these elements, in the same method. Most of those were relaxed by a learned potential and then loosely by DFT, which in a few left the potential's cell as it was.", "In our tests the cohesive energies of 22 transition metals missed by 0.4 eV per atom on average, and a compound carries its elements' errors in proportion.", "The states at the Fermi level are averaged over about 0.1 eV.", "A label such as Cu1 counts that element's sites, in the structure's order.", "The formation energy is relative to double hcp La, fcc Cu and grey Sn.", "r²SCAN puts grey tin, the reference for Sn, about 0.1 eV per atom too far below white tin, the metal (against the real difference in Mehl et al., arXiv:2010.07168). So a metal's formation energy can be about 0.1 eV too high for each Sn atom, as our fit to measured intermetallics also finds, with a wide scatter. That changes its energy above the hull only where elemental Sn is a competing phase."], "caution": "Some of these results are doubtful; see the notes after them.", "structure": {"origin_choice": 2, "cell": {"a": 4.51, "c": 10.561}, "sites": [["La", "2c", 0.25, 0.25, 0.2389], ["Cu", "2a", 0.75, 0.25, 0], ["Cu", "2c", 0.25, 0.25, 0.6333], ["Sn", "2b", 0.75, 0.25, 0.5], ["Sn", "2c", 0.25, 0.25, 0.875]], "relaxed_in": "r²SCAN", "before_relaxation": {"source": "a measured one from the Crystallography Open Database", "space_group": "P4/nmm", "origin_choice": 2, "cell": {"a": 4.464, "c": 10.509}, "sites": [["La", "2c", 0.25, 0.25, 0.239], ["Cu", "2a", 0.75, 0.25, 0], ["Cu", "2c", 0.25, 0.25, 0.6303], ["Sn", "2b", 0.75, 0.25, 0.5], ["Sn", "2c", 0.25, 0.25, 0.8785]]}}, "values": {"formation_energy_eV_per_atom": -0.501, "energy_above_hull_meV_per_atom": 0, "cohesive_energy_eV_per_atom": 4.15, "band_gap_eV": 0.0, "states_at_fermi_level_per_eV_per_atom": 0.36, "unenhanced_sommerfeld_coefficient_mJ_per_K2_per_mol_of_atoms": 0.85, "density_g_per_cm3": 7.78, "volume_Å3_per_atom": 21.48, "magnetic_order": "none", "formation_energy_with_spin_orbit_eV_per_atom": -0.501, "band_gap_with_spin_orbit_eV": 0.0, "states_at_fermi_level_with_spin_orbit_per_eV_per_atom": 0.36, "dimensions_of_bonding": 3, "is_polar": false, "nearest_neighbours_Å": {"Cu–Sn": 2.55, "La–Cu": 3.38}, "neighbours": {"La": "8 Cu (4 at 3.38 and 4 at 3.46 Å) and 8 Sn (4 at 3.41 and 4 at 3.56 Å) [1 more Sn at 3.84 Å]", "Cu1": "4 Sn at 2.61 Å, 4 Cu at 3.19 Å and 4 La at 3.38 Å", "Cu2": "5 Sn (1 at 2.55 and 4 at 2.66 Å) and 4 La at 3.46 Å", "Sn1": "4 Cu at 2.66 Å, 4 Sn at 3.19 Å and 4 La at 3.56 Å [distorted cuboctahedron]", "Sn2": "5 Cu (1 at 2.55 and 4 at 2.61 Å) and 4 La at 3.41 Å [1 more La at 3.84 Å]"}, "lowest_mixture_of_other_formulas": [{"formula": "LaCuSn2", "space_group": "Cmcm", "share_of_atoms": 0.8, "formation_energy_eV_per_atom": -0.598, "structure_is_by_analogy": true}, {"formula": "Cu", "share_of_atoms": 0.2}], "energy_above_that_mixture_meV_per_atom": -22}, "measured": ["Measured at an unlisted temperature: a = 4.464 Å and c = 10.509 Å (Dörrscheidt et al., Journal of the Less-Common Metals 83, 269, 1982; COD 1524265). The relaxed volume is 2.6% larger. In the measured cell, the relaxed fractional coordinates put every atom within 0.04 Å of its measured place.", "Measured: volume 20.94 Å³/atom (diffraction)."], "notes_on_the_results": {"notes": ["Learned potentials relaxed some other structures of this formula and put them higher, and DFT didn't calculate them, so one may still be lower. The nearest is in space group I4/mmm, and is estimated to lie about 30 meV per atom higher.", "The relaxed crystal is itself among the listed phases, one from the Materials Project, and the Materials Project or the COD lists a sample in its space group.", "No lower state came from starting with parallel or opposed spins."]}, "run_times": {"relaxation_and_ground_state": ["r²SCAN single point, 9 runs: from 8 s (10 atoms, 144 k-points, light settings) to 2.4 min (10 atoms, 144 k-points, spin-polarised, light settings) on 4 vCPUs, summing to 10 min.", "r²SCAN single point, 2 runs (20 atoms, 72 k-points, spin-polarised, light settings): 46 to 96 s each on 16 vCPUs (AMD EPYC).", "r²SCAN relaxation (10 atoms, 196 k-points, 5 steps): 23 s on 16 vCPUs (AMD EPYC).", "r²SCAN single point with band energies (10 atoms, 216 k-points, bands at 121 k-points): 14 s on 16 vCPUs (Intel Xeon).", "r²SCAN single point with density of states (10 atoms, 147 k-points, 1,176-point k-mesh for the density of states): 13 s on 16 vCPUs (AMD EPYC).", "r²SCAN+SOC single point with density of states (10 atoms, 147 k-points, 1,176-point k-mesh for the density of states): 3.6 min on 16 vCPUs (AMD EPYC).", "Together these used 2.5 vCPU-hours."]}}